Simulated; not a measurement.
{"formula": "Sr3CaF8", "space_group": "I4/mmm", "property": "refractive index and optical absorption", "method": {"name": "r²SCAN by independent particles, moved to HSE06's gap, without excitons, local fields, phonons or spin–orbit coupling", "program": "dft", "known_error": "In our tests on 54 crystals with direct gaps over 1.2 eV, it missed the refractive index measured below the gap by 3% on average, while Abbe numbers were about a quarter too high, and absorption near the edge was often only half the measured."}, "notes": ["The onsets rest on HSE06's gap, which is too narrow in such halides, and leave out excitons, which lower a real edge and so take back part of that error. In our tests on five, that gap lay from 1.5 eV under the measured edge of absorption to 0.3 above it.", "The remaining notes are on the crystal's structure and ground state.", "The gap of a halide in r²SCAN is typically 25 to 35% too narrow, by our tests."], "structure": {"cell": {"a": 5.707, "c": 11.401}, "sites": [["Sr", "2a", 0, 0, 0], ["Sr", "4d", 0, 0.5, 0.25], ["Ca", "2b", 0, 0, 0.5], ["F", "16m", 0.243, 0.243, 0.3781]], "relaxed_in": "r²SCAN", "starting_structure": "a calculated one from the Alexandria database"}, "values": {"refractive_index_at_long_wavelengths": 1.46, "electronic_permittivity": 2.13, "refractive_index_at_589_nm": 1.47, "birefringence_at_long_wavelengths": 0.0, "birefringence_at_589_nm": 0.0, "abbe_number": 110, "onset_of_direct_absorption_at_1_per_μm_eV": 9.2, "onset_above_band_gap_eV": 0.15, "onset_of_direct_absorption_at_10_per_μm_eV": 9.75, "direct_absorption_at_589_nm_per_μm": 0, "efficiency_of_an_ideal_solar_cell_0.5_μm_thick_by_direct_absorption_percent": 0.0}, "ground_state": {"method": "r²SCAN", "program": "dft", "energy_above_hull_meV_per_atom": 10, "magnetic_order": "none"}, "notes_on_the_results": {"notes": ["Every transition is moved up by 1.43 eV, which makes the least direct gap 9.06 eV, as in HSE06. That is also its band gap.", "The transition across r²SCAN's least direct gap, at Γ, is forbidden or nearly so: its Kane energy 2|p|²/m is under 0.01 eV. The first transition at that point whose mean Kane energy is 1 eV or more lies 0.14 eV higher.", "Up to 16 eV, the mean ε₂, smoothed, has peaks of 3.0 at 12.3 eV, 3.0 at 13.7 eV and 1.9 at 15.4 eV."]}, "run_times": {"this_property": ["HSE06 single point with band energies (12 atoms, 32 k-points, bands at 3 k-points): 14 s on 16 vCPUs (AMD EPYC).", "r²SCAN single point with independent-particle optics, 2 runs (12 atoms, 5×5×5 k-mesh): 11 s (1 k-point for the optics, 52 empty bands) and 71 s (68 empty bands) on 4 vCPUs (AMD EPYC).", "Together these used 9.2 vCPU-minutes."]}}